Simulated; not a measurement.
{"formula": "TiSi2", "space_group": "Fddd", "property": "relaxed structure and ground state", "method": {"name": "r²SCAN+D3", "program": "dft", "in_general": "The crystal is relaxed with density functional theory in a plane-wave PAW code, using r²SCAN+D3, with spin. That is r²SCAN, a meta-GGA functional, with the D3(BJ) correction for dispersion forces. DFT starts from a learned potential's guess (PET-MAD or PET-OMat) where that lies near the starting structure, and from the starting structure too where the guess goes far. A few collinear magnetic orders are tried wherever a moment survives, and the relaxation keeps the starting symmetry unless such an order lowers it. All this is at 0 K, for perfectly ordered crystals, without zero-point energy, spin–orbit coupling or a Hubbard U. D3 adds an attraction between pairs of atoms, whose strength goes by their elements and their numbers of neighbours. It is used with Becke–Johnson damping and without its three-body term. D4 has one, but its pair terms differ too, since they depend on charges and have other fitted numbers. In the binding between layers, chains or molecules, that difference outweighed the triples in about half of 38 crystals that we compared. For some elements the pairs' strength can change abruptly with the number of neighbours, which put steps of up to 75 meV per atom in the energies of their measured crystals as we scaled the cells. Such steps turned up with Cr, Mn, Fe, Co, Ni, Ge, Mo, Tc, Ru, Pd, In, Sn, W, Re, Tl and Pb, though seldom with some of them."}, "values": {"volume_Å3_per_atom": 13.68, "density_g_per_cm3": 4.21, "formation_energy_eV_per_atom": -0.585, "band_gap_eV": 0.0, "magnetic_order": "none"}, "structure": {"origin_choice": 2, "cell": {"a": 4.744, "b": 8.162, "c": 8.479}, "sites": [["Ti", "8a", 0.125, 0.125, 0.125], ["Si", "16f", 0.125, 0.4622, 0.125]], "relaxed_in": "r²SCAN+D3", "starting_structure": "a measured one from the Crystallography Open Database", "before_relaxation": {"space_group": "Fddd", "origin_choice": 2, "cell": {"a": 4.8, "b": 8.268, "c": 8.552}, "sites": [["Ti", "8a", 0.125, 0.125, 0.125], ["Si", "16f", 0.125, 0.4617, 0.125]]}}, "measured": ["Measured at an unlisted temperature: a = 4.800 Å, b = 8.268 Å and c = 8.552 Å (Materials Research Society Symposia Proceedings 646 N4.3.1, 2001; COD 1532210). The relaxed volume is 3.3% smaller. In the measured cell, the relaxed fractional coordinates put every atom within 0.01 Å of its measured place."], "notes_on_the_results": {"notes": ["Relaxed TiSi₂: space group Fddd, 6 atoms in the primitive cell, 13.68 Å³ per atom, 4.21 g/cm³", "Neighbours: Ti has 10 Si (4 at 2.53, 4 at 2.72 and 2 at 2.75 Å) and 4 Ti at 3.17 Å. Si has 5 Si (2 at 2.51, 1 at 2.66 and 2 at 2.77 Å) and 5 Ti (2 at 2.53, 2 at 2.72 and 1 at 2.75 Å).", "Formation energy: −0.585 eV per atom, from ω-Ti (space group P6/mmm; r²SCAN+D3 puts this form 22 meV per atom lower than hcp Ti) and Si (space group Fd-3m).", "Magnetism: no moments. No lower state came from starting with parallel spins.", "Band gap (r²SCAN+D3): none, so it is a metal. The density of states at the Fermi level, averaged over about 0.1 eV, is 0.34 per eV per atom."]}, "run_times": {"this_calculation": ["r²SCAN+D3 single point, 5 runs (6 atoms): from 3 s (360 k-points, light settings) to 19 s (360 k-points, spin-polarised, light settings) on 4 vCPUs (Intel Xeon), summing to 50 s.", "r²SCAN+D3 relaxation (6 atoms, 8×8×8 k-mesh, 7 steps): 34 s on 4 vCPUs (Intel Xeon).", "r²SCAN+D3 relaxation (6 atoms, 1,080 k-points, 4 steps): 6 s on 16 vCPUs (AMD EPYC).", "r²SCAN+D3 single point with band energies (6 atoms, 576 k-points, bands at 428 k-points): 3 s on 16 vCPUs (AMD EPYC).", "s-dftd3, D3 dispersion energies at several volumes (6 atoms): 1 s on 4 vCPUs (Intel Xeon).", "Together these used 8.1 vCPU-minutes."]}}